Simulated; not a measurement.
{"material": "amorphous SiO₂/largely crystalline HfO₂ with an oxide layer of 75% Li and 25% Dy", "family": "dipole layers between amorphous silica and largely crystalline hafnia", "design": {"dopant": "Li", "codopant": "Dy", "share": 25}, "added_cations_1e14_per_cm2": {"Dy": 1.81, "Li": 5.44}, "method": "Learned potentials made this structure. NEP89 quenched the two films, and PET-MAD relaxed them, and then, with every mass set to 25 u, melted the middle of the stack at 5000 K, held it at 3200 K for 4.5 ps, cooled it to 1400 K in 9 ps and then to 100 K, and relaxed it. r²SCAN in our DFT code at 500 eV (PAW, Γ point, dipole correction) then relaxed it for up to 12 steps, towards 0.12 eV/Å. Atoms tagged 0 stayed where the potentials put them, and those tagged 2 moved as one body. The undoped stacks' and crystalline oxides' values were calculated beforehand in our DFT code, with the same PAW files. A threshold shift is the vacuum step of a blank, which is the same stack with a layer of HfO₂, less this stack's. The learned potential is poor for open 4f shells, so it melted Y in place of Dy, and only the DFT relaxation tells the two apart. There Dy is trivalent, with its 4f electrons held in the core, so their levels are left out of the gap.", "check_against_measurements": "This method missed its check: for six elements, differences between mean shifts were 0.32 V off, where 0.25 was allowed and predicting no change gives 0.44. That supports a large change's direction, and not its size. The other quantities are unchecked. Measured with Dy alone, in other stacks: about −0.25 V from a 1 nm cap, of which an unknown share reached the interface (Van Elshocht et al., Journal of Vacuum Science and Technology B 27, 209, 2009). No measured shift was compared for Li.", "limits": "There is no silicon channel, gate metal or fixed charge, and the layer was put at the interface by hand. The potentials have no explicit long-range electrostatics. PET-MAD's energies favour large dipoles more than r²SCAN's do, so it probably exaggerates differences between layers. The slab's free faces can set its gap. The melt's height is fixed by an assumed volume for each oxide, which the added thickness mostly repeats.", "note": "This is one small glass. Its step scatters from glass to glass by 0.6 to 1.2 V, depending on the layer, so only the mean of many is a prediction. A state's shares are as our DFT code divides it among the atoms, and another division would give other shares.", "caution": "Some of these results are doubtful; see the notes after them.", "zero_of_the_shifts": "The blank only adds HfO₂ to HfO₂, which should shift nothing, yet its vacuum step lies 0.26 ± 0.05 V from that of the stack with no layer, for an unknown cause. So the zero of these shifts is unsure by about that much, and those from the blank were mostly more negative than the measured ones.", "threshold_shift_of_all_cells_V": {"mean": -0.707, "standard_error": 0.075, "cells": 128, "mean_from_the_stack_with_no_layer": -0.443}, "r2SCAN": {"vacuum_step_hafnia_less_silica_eV": -0.796, "slab_gap_eV": 4.526, "highest_filled_state_shares": {"Si": 0.0, "O": 0.95, "Hf": 0.04, "Dy": 0.0, "Li": 0.0}, "lowest_empty_state_shares": {"Si": 0.0, "O": 0.4, "Hf": 0.59, "Dy": 0.0, "Li": 0.0}, "threshold_shift_V": -0.445, "largest_force_left_eV_per_angstrom": 0.099, "dopants": {"Dy": {"effective_coordination_number": 5.45, "oxygen_bond_angstrom": 2.277, "share_of_its_oxygens_on_Si": 0.64, "share_of_its_oxygens_on_Hf": 0.55}, "Li": {"effective_coordination_number": 2.94, "oxygen_bond_angstrom": 1.976, "share_of_its_oxygens_on_Si": 0.47, "share_of_its_oxygens_on_Hf": 0.59}}, "Si_O_Si_bridges": 41, "oxygens_on_one_Si": 14, "O_O_bonds": 0}, "structure_from_the_learned_potentials": {"cell_angstrom": [10.5, 10.5, 28.0], "elements": "Si Si O O O O Si Si O Si Si Si O O Si O O O O O Si Si Si O Si Si O O Si Si O Si O O O O O Si Si O O O O O O O O O O O Si O Si O O O Si O O O Si O O O O O O O O Si Si O O O O O Hf Hf Hf O O O Hf O O O O O Hf O Hf O Hf O O O O Hf O O Hf O Hf Hf Hf O O Hf Hf O Hf O O O O O Hf O O O O O Hf Hf Hf O Hf O Hf O O O O O O Hf O O O O O Hf O Hf O Dy Li O Li Li O Dy O O Li Li O Li", "tags": "11101110100010000010101010011111000100001110011001001010010111100110010111211111121212222121212112221222111211222212111221212112221111222222112111111111111111", "positions_angstrom": [[9.9, 9.755, 11.572], [8.331, 0.858, 9.351], [1.681, 5.726, 9.67], [2.651, 1.291, 7.32], [8.664, 9.348, 12.559], [8.014, 8.403, 14.961], [0.826, 7.345, 12.604], [8.625, 1.405, 6.21], [8.676, 4.8, 14.38], [2.862, 2.906, 7.25], [1.826, 6.92, 8.603], [10.411, 3.842, 6.161], [5.596, 3.78, 10.064], [6.499, 3.457, 7.484], [7.624, 4.631, 7.528], [4.256, 3.054, 6.329], [7.015, 5.874, 6.704], [8.949, 10.359, 5.788], [5.897, 6.09, 10.912], [7.37, 8.236, 5.662], [8.682, 8.037, 13.521], [3.783, 0.12, 7.357], [1.567, 4.804, 10.995], [3.461, 9.398, 6.326], [5.678, 7.68, 11.098], [7.291, 8.768, 8.868], [8.755, 1.414, 7.854], [1.508, 10.059, 14.622], [5.168, 4.654, 15.198], [6.79, 4.839, 10.414], [7.865, 6.828, 12.831], [3.988, 3.453, 10.126], [2.096, 7.242, 5.457], [6.136, 8.044, 7.978], [7.091, 1.838, 5.724], [0.91, 5.787, 12.131], [9.135, 4.276, 7.073], [0.604, 6.722, 5.944], [6.324, 7.329, 6.515], [3.176, 3.6, 8.709], [0.271, 0.37, 12.436], [10.205, 7.498, 13.79], [7.929, 2.042, 10.316], [7.843, 4.937, 9.092], [9.776, 2.42, 5.579], [7.066, 8.2, 10.369], [1.784, 8.343, 9.382], [1.421, 3.504, 6.744], [3.222, 7.095, 7.78], [7.63, 4.458, 11.807], [3.409, 7.758, 6.302], [8.639, 8.682, 7.909], [7.616, 5.274, 13.283], [4.869, 7.239, 5.793], [4.264, 7.995, 10.344], [10.0, 7.893, 5.679], [8.78, 8.806, 6.261], [2.758, 9.95, 11.294], [7.026, 10.352, 9.116], [3.98, 1.946, 10.645], [0.454, 0.705, 14.124], [1.123, 4.093, 16.884], [0.771, 3.403, 11.025], [5.224, 0.85, 7.133], [3.758, 9.966, 8.818], [1.082, 2.184, 13.978], [3.147, 4.329, 11.248], [0.204, 5.249, 5.324], [0.657, 6.54, 7.562], [3.111, 9.081, 9.972], [5.748, 2.313, 6.612], [9.48, 10.404, 10.143], [6.168, 5.393, 14.095], [6.229, 2.572, 18.907], [7.958, 2.433, 22.671], [3.914, 9.382, 17.995], [4.992, 1.168, 14.893], [2.41, 2.328, 17.456], [2.553, 5.664, 16.896], [0.238, 8.362, 11.451], [9.104, 7.444, 17.691], [2.708, 5.938, 22.664], [5.143, 7.761, 18.49], [10.399, 2.436, 22.614], [6.049, 4.642, 16.607], [7.96, 5.932, 22.666], [2.701, 9.437, 22.668], [10.353, 7.688, 20.657], [9.104, 7.685, 22.243], [3.776, 0.758, 13.335], [6.517, 9.433, 21.143], [1.103, 2.416, 19.026], [9.105, 0.682, 22.246], [1.0, 5.826, 18.927], [7.63, 4.18, 20.854], [8.716, 4.681, 17.582], [6.306, 9.456, 19.064], [3.851, 0.684, 22.244], [5.103, 0.683, 20.659], [7.632, 0.68, 20.857], [10.267, 4.033, 18.494], [5.104, 7.682, 20.657], [3.851, 7.686, 22.241], [3.854, 4.185, 22.245], [5.137, 0.635, 18.403], [3.624, 3.944, 17.304], [9.176, 2.325, 18.426], [1.268, 5.938, 21.137], [2.52, 9.637, 16.402], [3.626, 0.989, 16.428], [6.518, 5.932, 21.142], [7.631, 7.684, 20.855], [5.103, 4.183, 20.66], [10.355, 0.684, 20.658], [8.838, 10.198, 17.48], [10.4, 5.937, 22.611], [0.318, 7.65, 18.453], [1.714, 7.676, 16.873], [1.185, 0.656, 17.056], [2.381, 7.688, 20.849], [2.382, 0.687, 20.852], [0.887, 9.456, 19.043], [6.516, 2.43, 21.144], [3.61, 9.209, 13.122], [1.265, 9.437, 21.138], [3.831, 5.602, 15.339], [10.235, 0.672, 18.49], [10.395, 9.437, 22.613], [1.268, 2.436, 21.14], [2.706, 2.437, 22.669], [9.515, 0.703, 14.853], [6.234, 7.687, 16.872], [6.287, 5.946, 19.042], [6.634, 0.385, 14.199], [5.142, 9.433, 22.611], [9.104, 4.181, 22.241], [5.148, 2.433, 22.617], [5.15, 5.937, 22.617], [7.953, 9.433, 22.676], [2.382, 4.186, 20.854], [3.695, 1.929, 18.851], [5.183, 4.302, 18.544], [10.354, 4.182, 20.655], [7.909, 10.366, 15.64], [6.282, 0.763, 16.69], [2.233, 1.703, 11.962], [10.31, 3.677, 14.5], [5.354, 8.311, 12.57], [5.612, 8.07, 15.129], [7.864, 8.766, 18.189], [4.06, 9.203, 15.095], [7.828, 6.172, 16.424], [2.289, 7.754, 13.092], [3.804, 6.225, 18.309], [7.668, 2.993, 17.701], [6.027, 1.738, 10.591], [4.942, 3.131, 14.722], [9.287, 3.205, 10.926]]}, "structure_after_r2SCAN": {"cell_angstrom": [10.5, 10.5, 28.0], "elements": "Si Si O O O O Si Si O Si Si Si O O Si O O O O O Si Si Si O Si Si O O Si Si O Si O O O O O Si Si O O O O O O O O O O O Si O Si O O O Si O O O Si O O O O O O O O Si Si O O O O O Hf Hf Hf O O O Hf O O O O O Hf O Hf O Hf O O O O Hf O O Hf O Hf Hf Hf O O Hf Hf O Hf O O O O O Hf O O O O O Hf Hf Hf O Hf O Hf O O O O O O Hf O O O O O Hf O Hf O Dy Li O Li Li O Dy O O Li Li O Li", "tags": "11101110100010000010101010011111000100001110011001001010010111100110010111211111121212222121212112221222111211222212111221212112221111222222112111111111111111", "positions_angstrom": [[9.971, 9.717, 11.453], [8.347, 0.84, 9.339], [1.743, 5.719, 9.661], [2.651, 1.291, 7.32], [8.741, 9.324, 12.447], [8.012, 8.357, 14.739], [0.848, 7.252, 12.46], [8.625, 1.405, 6.21], [8.798, 4.741, 14.268], [2.862, 2.906, 7.25], [1.826, 6.92, 8.603], [10.411, 3.842, 6.161], [5.62, 3.762, 10.036], [6.499, 3.457, 7.484], [7.624, 4.631, 7.528], [4.256, 3.054, 6.329], [7.015, 5.874, 6.704], [8.949, 10.359, 5.788], [5.914, 6.057, 10.882], [7.37, 8.236, 5.662], [8.776, 7.984, 13.364], [3.783, 0.12, 7.357], [1.574, 4.723, 10.933], [3.461, 9.398, 6.326], [5.709, 7.644, 11.092], [7.291, 8.768, 8.868], [8.755, 1.414, 7.854], [1.694, 9.881, 14.282], [5.224, 4.594, 14.87], [6.81, 4.809, 10.388], [8.058, 6.746, 12.623], [4.026, 3.42, 10.095], [2.096, 7.242, 5.457], [6.136, 8.044, 7.978], [7.091, 1.838, 5.724], [0.826, 5.67, 12.045], [9.135, 4.276, 7.073], [0.604, 6.722, 5.944], [6.324, 7.329, 6.515], [3.176, 3.6, 8.709], [0.345, 0.353, 12.275], [10.299, 7.488, 13.7], [7.958, 2.008, 10.321], [7.843, 4.937, 9.092], [9.776, 2.42, 5.579], [7.085, 8.18, 10.356], [1.785, 8.351, 9.344], [1.421, 3.504, 6.744], [3.222, 7.095, 7.78], [7.693, 4.38, 11.722], [3.409, 7.758, 6.302], [8.639, 8.682, 7.909], [7.772, 5.226, 13.149], [4.869, 7.239, 5.793], [4.282, 8.014, 10.374], [10.0, 7.893, 5.679], [8.78, 8.806, 6.261], [2.712, 9.948, 11.232], [7.026, 10.352, 9.116], [4.064, 1.895, 10.549], [0.63, 0.585, 13.958], [1.122, 3.936, 16.4], [0.809, 3.308, 10.908], [5.224, 0.85, 7.133], [3.758, 9.966, 8.818], [1.327, 2.044, 13.904], [3.153, 4.243, 11.234], [0.204, 5.249, 5.324], [0.657, 6.54, 7.562], [3.114, 9.065, 9.949], [5.748, 2.313, 6.612], [9.518, 10.365, 10.039], [6.322, 5.424, 13.931], [6.356, 2.369, 18.519], [8.048, 2.243, 22.238], [3.935, 9.22, 17.746], [5.166, 1.211, 14.602], [2.488, 2.191, 17.025], [2.586, 5.532, 16.481], [0.242, 8.284, 11.327], [9.14, 7.284, 17.332], [2.798, 5.748, 22.232], [5.18, 7.543, 18.1], [10.49, 2.246, 22.181], [6.09, 4.384, 16.267], [8.05, 5.742, 22.233], [2.791, 9.247, 22.235], [10.443, 7.499, 20.224], [9.194, 7.495, 21.811], [3.934, 0.635, 13.176], [6.607, 9.243, 20.71], [1.212, 2.248, 18.606], [9.195, 0.492, 21.813], [1.084, 5.641, 18.481], [7.721, 3.99, 20.421], [8.712, 4.554, 17.419], [6.369, 9.275, 18.63], [3.942, 0.494, 21.811], [5.194, 0.493, 20.226], [7.723, 0.491, 20.425], [10.344, 3.863, 18.076], [5.194, 7.492, 20.224], [3.942, 7.496, 21.808], [3.944, 3.995, 21.812], [5.198, 0.49, 18.019], [3.651, 3.8, 16.743], [9.331, 2.142, 17.783], [1.358, 5.748, 20.705], [2.61, 9.423, 16.189], [3.803, 0.826, 16.169], [6.608, 5.742, 20.71], [7.722, 7.494, 20.423], [5.194, 3.993, 20.228], [10.445, 0.494, 20.225], [8.924, 10.0, 17.133], [10.49, 5.747, 22.178], [0.354, 7.466, 18.062], [1.757, 7.501, 16.483], [1.293, 0.507, 16.644], [2.472, 7.498, 20.416], [2.473, 0.497, 20.419], [1.016, 9.268, 18.585], [6.607, 2.24, 20.711], [3.596, 9.104, 13.023], [1.355, 9.248, 20.706], [3.933, 5.589, 14.974], [10.333, 0.49, 18.064], [10.486, 9.248, 22.18], [1.358, 2.246, 20.708], [2.796, 2.247, 22.236], [9.701, 0.607, 14.677], [6.21, 7.45, 16.473], [6.305, 5.723, 18.62], [6.841, 0.573, 13.858], [5.232, 9.243, 22.178], [9.195, 3.991, 21.808], [5.238, 2.243, 22.184], [5.24, 5.747, 22.184], [8.043, 9.243, 22.243], [2.472, 3.996, 20.421], [3.868, 2.021, 18.439], [5.149, 4.026, 18.137], [10.444, 3.992, 20.222], [8.007, 10.319, 15.303], [6.386, 0.634, 16.353], [2.329, 1.642, 11.858], [10.532, 3.59, 14.596], [5.431, 8.212, 12.587], [5.646, 7.75, 14.652], [7.903, 8.608, 17.764], [4.084, 8.908, 14.929], [7.822, 5.974, 16.176], [2.358, 7.579, 12.819], [3.822, 6.008, 17.92], [7.742, 2.877, 17.351], [6.073, 1.705, 10.621], [4.983, 3.137, 14.226], [9.331, 3.111, 10.979]]}, "notes_on_the_results": {"known_limit": "Where our DFT code holds a lanthanide's 4f shell in the core, it uses pslibrary's PAW files with an added f projector. That projector was set by agreement with VASP, so a repeat in VASP isn't wholly independent. "}, "run_times": ["melt and quench of 2 cells with the learned potential PET-MAD, 64 runs (158 atoms): 2,567 to 4,824 s each on 4 vCPUs (AMD EPYC, Intel Xeon).", "r²SCAN relaxation in our DFT code, 128 runs (158 atoms): 110 to 700 s each on 16 vCPUs (AMD EPYC, Intel Xeon).", "HSE06 single point in our DFT code, 4 runs (158 atoms): 462 to 659 s each on 16 vCPUs (AMD EPYC)."]}